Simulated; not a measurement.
{"formula": "Ta4Ge2C", "space_group": "Pbam", "property": "optical response and colour of a metal", "method": {"name": "r²SCAN", "program": "dft", "known_error": "In our tests on 21 metals, its reflectance near 633 nm missed the measured one by 4 percentage points in the median, but by 19 to 28 in copper, TiN and AuAl₂, and in an earlier test by 38 in VN."}, "notes": ["The spectrum is that of independent particles, without local fields or spin–orbit coupling. The free electrons' damping isn't calculated, but taken as 0.1 eV. The transitions between bands are smeared by 0.1 eV, and their lifetimes, which would smooth peaks and dips, are left out.", "A reflectance is a flat surface's at normal incidence, and the colour is that of its mirror reflection in daylight. They and ε are means over polarisations. The film is free-standing and has that mean ε, and the sunlight is AM1.5G. The sphere is far smaller than the wavelength, and a value for a range is a mean over photon energy.", "The lowest plasmon is taken as the first energy at which ε₁ rises through zero with an ε₂ under 2, or under 5 if that zero is sharp. The strongest peak of energy loss can lie far higher. Over 8 eV ε₁ often grazes zero, so the plasmon can be many eV wide, and another zero could have counted. Its energy hasn't been tested against measurement."], "values": {"unscreened_plasma_energy_of_free_electrons_eV": 3.49, "least_unscreened_plasma_energy_over_polarisations_eV": 3.15, "polarisation_of_plasmon_and_onset": "along b", "lowest_plasmon_eV": 20.94, "interband_onset_eV": null, "reflectance_percent": {"450 nm": 47, "550 nm": 49, "633 nm": 51, "650 nm": 51}, "permittivity_at_633_nm": {"ε1": 6.0, "ε2": 21}, "interband_ε2": {"0.5 eV": 42, "0.75 eV": 32, "1 eV": 28, "1.25 eV": 26, "1.5 eV": 23, "2 eV": 21, "3 eV": 17, "5 eV": 12}, "colour_CIELAB": {"L*": 76, "a*": 1, "b*": 2, "C*": 2}, "sunlight_absorbed_by_an_opaque_piece_percent": 47, "daylight_through_a_10_nm_film_percent": 23, "width_of_hyperbolic_range_eV": 0.0, "absorption_of_a_small_sphere_in_water_um2_per_um3": {"400 to 700 nm": 12, "700 to 1350 nm": 4.9}, "mean_interband_ε2_from_800_to_2500_nm": 29}, "structure": {"cell": {"a": 6.895, "b": 9.8, "c": 3.241}, "sites": [["Ta", "4g", 0.1866, 0.0755, 0], ["Ta", "4h", 0.1339, 0.7994, 0.5], ["Ge", "4g", 0.0717, 0.3588, 0], ["C", "2b", 0, 0, 0.5]], "relaxed_in": "r²SCAN", "starting_structure": "a calculated one from the Alexandria database"}, "ground_state": {"method": "r²SCAN", "program": "dft", "energy_above_hull_meV_per_atom": 55, "magnetic_order": "none"}, "notes_on_the_results": {"notes": ["The free electrons' plasma energy is 3.49 eV (3.2 along a, 4.0 along b and 3.2 along c). The plasmon is given for light polarised along b, where the crystal conducts best. That polarisation's ε₁ first rises through zero at 0.78 eV, but with an ε₂ of 29 that is too damped to count as a plasmon. The lowest zero that is sharp, or has little loss, is the plasmon at 20.94 eV.", "For light polarised along b, the ε₂ of the transitions between bands is already over 1 at 0.3 eV, the lowest energy that is looked at, so no onset is given. A clear window, in which it stays under 1 just above the plasmon, is looked for only where the plasmon lies under 5 eV.", "At 633 nm, depending on the polarisation, it reflects 52% along a, 51% along b and 49% along c, a contrast of 3 points.", "The absorption of a small sphere of it in water has no strong, clear peak between 0.5 and 5 eV, but rises to 40 μm² per μm³ by 5 eV. The sphere's plasmon needs ε₁ near −3.5 and a small ε₂.", "From 5.24 eV to 6.46 eV, ε₁ is negative for one polarisation and positive for another, and that is the widest of several such stretches. But to count as hyperbolic it has to be larger in size than ε₂ in both, and no such range is 0.05 eV wide. Within that stretch it comes nearest at 5.54 eV, where ε is −1.3 + 10i along a, 1.2 + 9.5i along b and −0.52 + 12i along c."]}, "run_times": {"this_property": ["r²SCAN single point with independent-particle optics (14 atoms, 300 k-points, 150-point k-mesh for the optics, 193 bands, k·p interpolation between the k-points): 2.2 min on 4 vCPUs (AMD EPYC)."]}}